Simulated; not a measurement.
{"material": "ZrBr", "space_group": "R-3m (166)", "method": "Plane-wave PAW DFT in our DFT code, on a perfect, fully ordered crystal, which may really be disordered, or stable only at another pressure or temperature. The main method, r²SCAN, relaxed it at 0 K within its space group, and searched its primitive cell for a lower electronic or magnetic state. Its Fermi surface is in r²SCAN, PBEsol, LAK (the meta-GGA of Lebeda, Aschebrock and Kümmel), HSE06 and r²SCAN with spin–orbit coupling, all from that structure and any moments, with no further search. Spin–orbit coupling is left out unless it's named. The interpolated bands were cut into sheets at a row of energies, for a thermal mean at 295 K, and Chambers's formula was summed over the electrons' semiclassical orbits on them, without magnetic breakdown. Except in any section on phonons, the scattering isn't calculated. Every state is assumed to have either the same mean free path λ or the same relaxation time, whose size then cancels from the weak-field Hall coefficient. The Hall tensors for assumed scattering in r²SCAN, PBEsol, LAK and HSE06, at 295 and 0 K, and any bands' parts of them, come instead from further runs, in which our own code summed the weak-field limit of Chambers's formula over the sheets' triangles, with no orbits. Those sheets were cut at the usual accuracy.", "definitions": "The Hall tensor R is that of E = (R B) × J, and is negative for electrons. Its mean is a third of its trace. The Hall density is 1/|eR|, from that mean, and counts the carriers only for a single round pocket. ρλ is the resistivity times an equal path, and its mean is that of the mean conductivity. The Hall mobility is the size of the mean R over the mean resistivity, so in an anisotropic metal it mixes directions. It's left out where the anisotropy is extreme, or puts it above the mobility for every choice of axes. The ballistic conductance is per area of the named plane. x lies along a, y in the plane of a and b, and z at right angles to both.", "tests": "Our tests, as shares of a Hall tensor's largest component (or of 0.5e-10 m³/C, if that is more), for assumed scattering: in the main method, finer meshes and sheets moved about 4,000 metals' tensors at 0 K by a median 0.3%, about one in 100 by over 10%, and the worst by 56%. Our own sum over the triangles stands in for the orbits where the usual sheets failed, where ρλ differs over tenfold between directions, or where the tensors at 0 and 295 K lie very far apart. In PBEsol, VASP with BoltzTraP2 repeated 131 cells of up to 8 atoms within a median 2.5% for equal paths and 5% for equal times, though a tenth were over about 20% off, and the worst 73%. The finer settings moved the mean transverse magnetoresistance at 100 T nm by a median 0.3% of itself and up to 20%, where it's over 0.001%. HSE06's k-mesh is twice as coarse as the others', and neither it nor the phonons' meshes were tested.", "lab_check": "Our Hall coefficients missed their lab check, which was fixed beforehand for equal paths. In 15 nonmagnetic compounds at room temperature, two of them silicides and none an aluminide, the main method's differed from the measured ones by a median 59%, with one sign wrong, and 5 of 14 elements' signs were wrong too. For equal times the compounds' differed by 57%, with no sign wrong. With the phonons' own scattering they differed by 39%, with no sign wrong, in the 14 that gave a value. Most of the measurements are of films or were read off figures, and three doubtful ones were left out. Other studies of three of our worst misses, which we looked for only afterwards, differ from those used by up to tenfold and lie nearer to ours, so these figures may overstate our errors up to twofold.", "doubts": ["Dispersion may matter to its structure, and was left out, so any weakly bound layers or chains may lie too far apart.", "Some of these results are doubtful; see the notes after them."], "with_the_phonons'_scattering": {"method": "The linearised Boltzmann equation was solved at 295 K, at each functional's own 0 K lattice and without spin–orbit coupling, with harmonic phonons and their couplings from density-functional perturbation theory. It leaves out thermal expansion, anharmonicity, defects and all other scattering. The mean free path is ρλ over the resistivity, averaged over three axes.", "doubts": ["Some of these results are doubtful; see the notes after them."], "by_method": {"r²SCAN": {"Hall_coefficient_1e-10_m3_C": {"field along a": 285.0, "field along c": 598.0, "mean": 389.0}, "resistivity_uohm_cm": {"along a": 404.0, "along c": 132000.0, "mean": 605.0}, "mean_free_path_nm": 4.3, "cell_lengths_A": [3.534, 3.534, 28.98]}, "PBEsol": {"Hall_coefficient_1e-10_m3_C": {"field along a": 14.3, "field along c": 116.0, "mean": 48.3}, "resistivity_uohm_cm": {"along a": 200.0, "along c": 108000.0, "mean": 299.0}, "mean_free_path_nm": 3.05, "cell_lengths_A": [3.476, 3.476, 28.924]}}, "no_result": {"RPBE": "The program gave no value along one direction, as it does where layers or chains lie so far apart that it takes them as isolated."}, "the_resistivity's_lab_check": "This method missed its lab check. At room temperature the main method differed from the measured phonon-limited resistivities of 10 compounds by a factor of 1.6 on average (7 too low). Studies of one compound can differ by 70%. It differed from 16 less certain values, most of which include defects' resistance, by a factor of 1.9 on average (15 too low).", "notes_on_the_results": {"doubts": ["In PBEsol the program puts the Hall tensor's numerical error at over 5%.", "In r²SCAN the resistivity hadn't converged with the scattering's mesh."]}}, "Hall_coefficient_at_295_K_for_assumed_scattering_1e-10_m3_C": {"r²SCAN": {"equal_mean_free_paths": {"field along a": -254.0, "field along c": 237.0, "mean": -90.5}, "equal_relaxation_times": {"field along a": -31.8, "field along c": 427.0, "mean": 121.0}}, "PBEsol": {"equal_mean_free_paths": {"field along a": -190.0, "field along c": -0.517, "mean": -127.0}, "equal_relaxation_times": {"field along a": -44.8, "field along c": 126.0, "mean": 12.1}}, "LAK": {"equal_mean_free_paths": {"field along a": -255.0, "field along c": 298.0, "mean": -70.7}, "equal_relaxation_times": {"field along a": 14.8, "field along c": 518.0, "mean": 182.0}}, "HSE06": {"equal_mean_free_paths": {"field along a": -328.0, "field along c": 338.0, "mean": -106.0}, "equal_relaxation_times": {"field along a": 67.4, "field along c": 620.0, "mean": 252.0}}}, "no_result": {"r²SCAN with spin–orbit coupling": "It has a gap, or at least no Fermi surface that could be resolved at 0 K."}, "its_mean_for_equal_paths": {"sign": "All 4 methods with a value have it negative, though they share that assumption.", "range_across_methods_1e-10_m3_C": 56.3, "as_percent_of_their_mean_size": 57.0, "equal_times_give_the_opposite_sign_in": ["r²SCAN", "PBEsol", "LAK", "HSE06"]}, "by_band_in_r²SCAN_for_equal_paths": {"about": "The bands near the Fermi level, upwards in energy, but for those with next to no part. Two that a screw axis sticks together on a face of the zone count as one.", "bands": [{"percent_of_the_conductivity": 65.7, "part_of_the_mean_Hall_coefficient_1e-10_m3_C": 123.0}, {"percent_of_the_conductivity": 34.3, "part_of_the_mean_Hall_coefficient_1e-10_m3_C": -213.0}]}, "magnetoresistance": {"about": "The rise of the resistivity in a field, in % and to no finer than 0.001, for equal paths. It depends only on the field times the path. A mean is over fields and currents along x, y and z. These values have no lab check.", "transverse_mean": {"r²SCAN": {"100 T nm": 1.4, "1000 T nm": 80.0}, "PBEsol": {"100 T nm": 1.8, "1000 T nm": 95.0}, "LAK": {"100 T nm": 1.3, "1000 T nm": 80.0}, "HSE06": {"100 T nm": 1.6, "1000 T nm": 93.0}}, "longitudinal_mean": {"r²SCAN": {"100 T nm": 0.55, "1000 T nm": 4.9}, "PBEsol": {"100 T nm": 0.76, "1000 T nm": 8.1}, "LAK": {"100 T nm": 0.45, "1000 T nm": 3.8}, "HSE06": {"100 T nm": 0.29, "1000 T nm": 2.2}}, "in_r²SCAN_at_100_T_nm": {"field along x": {"current along x": 0.045, "current along y": 0.09, "current along z": 1.4}, "field along y": {"current along x": 0.09, "current along y": 0.044, "current along z": 1.4}, "field along z": {"current along x": 2.7, "current along y": 2.7, "current along z": 1.6}}}, "Fermi_surface": {"r²SCAN": {"rho_lambda_1e-16_ohm_m2": {"along a": 247.0, "along c": 9070.0, "mean": 366.0}, "mean_speed_1e5_m_s": 1.67, "ballistic_conductance_1e15_S_m2": {"(0001)": 0.00276, "(10-10)": 0.026, "(11-20)": 0.0258, "(10-11)": 0.0258}}, "PBEsol": {"rho_lambda_1e-16_ohm_m2": {"along a": 137.0, "along c": 11100.0, "mean": 205.0}, "mean_speed_1e5_m_s": 1.77, "ballistic_conductance_1e15_S_m2": {"(0001)": 0.00351, "(10-10)": 0.0464, "(11-20)": 0.0465, "(10-11)": 0.0462}}, "LAK": {"rho_lambda_1e-16_ohm_m2": {"along a": 273.0, "along c": 12400.0, "mean": 405.0}, "mean_speed_1e5_m_s": 1.65, "ballistic_conductance_1e15_S_m2": {"(0001)": 0.00231, "(10-10)": 0.0236, "(11-20)": 0.0233, "(10-11)": 0.0234}}, "HSE06": {"rho_lambda_1e-16_ohm_m2": {"along a": 301.0, "along c": 19200.0, "mean": 448.0}, "mean_speed_1e5_m_s": 1.75, "ballistic_conductance_1e15_S_m2": {"(0001)": 0.00185, "(10-10)": 0.0213, "(11-20)": 0.0211, "(10-11)": 0.0212}}}, "at_0_K": {"Hall_coefficient_1e-10_m3_C": {"r²SCAN": {"equal_mean_free_paths": {"field along a": -2120.0, "field along c": 3200.0, "mean": -348.0}, "equal_relaxation_times": {"field along a": 2950.0, "field along c": 7670.0, "mean": 4520.0}}, "PBEsol": {"equal_mean_free_paths": {"field along a": -314.0, "field along c": -168.0, "mean": -265.0}, "equal_relaxation_times": {"field along a": -136.0, "field along c": 187.0, "mean": -28.8}}, "LAK": {"equal_mean_free_paths": {"field along a": -2350.0, "field along c": 2990.0, "mean": -570.0}, "equal_relaxation_times": {"field along a": 3100.0, "field along c": 7950.0, "mean": 4720.0}}, "HSE06": {"equal_mean_free_paths": {"field along a": -2650.0, "field along c": 2860.0, "mean": -812.0}, "equal_relaxation_times": {"field along a": 3330.0, "field along c": 8420.0, "mean": 5030.0}}, "r²SCAN with spin–orbit coupling": "It has a gap, or at least no Fermi surface that could be resolved at 0 K."}, "largest_change_of_a_component_with_finer_meshes_and_sheets_in_r²SCAN": {"equal_mean_free_paths": {"1e-10_m3_C": 13.0, "percent_of_the_largest_component": 0.4}, "equal_relaxation_times": {"1e-10_m3_C": 8.4, "percent_of_the_largest_component": 0.1}}}, "second_code": {"method": "VASP 6.6.1's PBEsol bands on the same structure, interpolated by BoltzTraP2 and summed at 295 K by our own code. That interpolation converges slowly where bands cross, so its values on a coarser mesh are given too.", "Hall_coefficient_1e-10_m3_C_from_6420_distinct_k_points": {"equal_mean_free_paths": {"field along a": -192.0, "field along c": -2.23, "mean": -129.0}, "equal_relaxation_times": {"field along a": -45.6, "field along c": 124.0, "mean": 10.9}}, "Hall_coefficient_1e-10_m3_C_from_2599_distinct_k_points": {"equal_mean_free_paths": {"field along a": -197.0, "field along c": -2.25, "mean": -132.0}, "equal_relaxation_times": {"field along a": -45.6, "field along c": 124.0, "mean": 11.0}}, "largest_difference_from_dft's_PBEsol_as_percent_of_its_largest_component": {"equal_mean_free_paths": 1.4, "equal_relaxation_times": 1.7}}, "copper_calculated_likewise": {"Hall_coefficient_at_295_K_1e-10_m3_C": {"with_the_phonons'_scattering": {"r²SCAN": -0.399, "PBEsol": -0.389, "RPBE": -0.477}, "equal_mean_free_paths": {"r²SCAN": -0.357, "PBEsol": -0.358, "LAK": -0.35, "HSE06": -0.375}, "equal_relaxation_times": {"r²SCAN": -0.452, "PBEsol": -0.453, "LAK": -0.444, "HSE06": -0.472}}, "transverse_magnetoresistance_at_100_T_nm_percent": {"r²SCAN": 0.027, "PBEsol": 0.027, "LAK": 0.027, "HSE06": 0.028}}, "structure_in_r²SCAN": {"conventional_cell": {"lengths_A": [3.5344, 3.5344, 28.9798], "angles_deg": [90.0, 90.0, 120.0]}, "primitive_vectors_A": [[1.7672, 1.0203, 9.6599], [-1.7672, 1.0203, 9.6599], [0.0, -2.0406, 9.6599]], "fractional_sites": [["Zr", 0.207, 0.207, 0.207], ["Zr", 0.793, 0.793, 0.793], ["Br", 0.3947, 0.3947, 0.3947], ["Br", 0.6053, 0.6053, 0.6053]]}, "notes_on_the_results": {"doubts": ["In r²SCAN, PBEsol, LAK and HSE06 its Fermi surface is small, so a slight shift of its bands or slight doping could change these values greatly.", "It has a gap, or nearly one, in r²SCAN with spin–orbit coupling, so it may be no metal.", "The mean Hall coefficient's sign depends on the scattering: r²SCAN's for equal paths is the opposite of that for equal times and the phonons' own scattering in r²SCAN and PBEsol, and so may be wrong.", "In r²SCAN its ρλ differs 37-fold between directions, so a polycrystal's Hall coefficient can lie far from this mean.", "In r²SCAN, PBEsol, LAK and HSE06 it conducts so poorly in some direction that the Hall components with the current or the Hall voltage along it, and so their mean, may be numerically unsure.", "In PBEsol the Hall tensor's terms change sharply with energy, which our row of energies may not resolve, so at 295 K it may be 10% off or more."]}, "run_times": ["r²SCAN relaxation of the crystal, with a search for lower electronic states, in our DFT code (4 atoms): 243 s on 32 vCPUs (AMD EPYC 9755).", "r²SCAN Fermi sheets at 295 K, with their orbits in a magnetic field, in our DFT code (4 atoms): 22 s on 16 vCPUs (AMD EPYC).", "r²SCAN Fermi sheets at 0 K, with their orbits in a magnetic field, in our DFT code, 2 runs (4 atoms): 20 to 58 s each on 16 vCPUs (Intel Xeon).", "PBEsol Fermi sheets at 295 K, with their orbits in a magnetic field, in our DFT code (4 atoms): 30 s on 16 vCPUs (Intel Xeon).", "PBEsol Fermi sheets at 0 K, with their orbits in a magnetic field, in our DFT code (4 atoms): 15 s on 16 vCPUs (Intel Xeon).", "LAK Fermi sheets at 295 K, with their orbits in a magnetic field, in our DFT code (4 atoms): 44 s on 16 vCPUs (Intel Xeon).", "LAK Fermi sheets at 0 K, with their orbits in a magnetic field, in our DFT code (4 atoms): 42 s on 16 vCPUs (Intel Xeon).", "HSE06 Fermi sheets at 295 K, with their orbits in a magnetic field, in our DFT code (4 atoms): 70 s on 16 vCPUs (Intel Xeon).", "HSE06 Fermi sheets at 0 K, with their orbits in a magnetic field, in our DFT code (4 atoms): 75 s on 16 vCPUs (Intel Xeon).", "r²SCAN with spin–orbit coupling Fermi sheets at 295 K, with their orbits in a magnetic field, in our DFT code (4 atoms): 145 s on 16 vCPUs (Intel Xeon).", "r²SCAN with spin–orbit coupling Fermi sheets at 0 K, with their orbits in a magnetic field, in our DFT code (4 atoms): 45 s on 16 vCPUs (AMD EPYC).", "r²SCAN phonons and their Hall coefficient, in our DFT code (4 atoms): 9,586 s on 32 vCPUs (Intel Xeon).", "PBEsol relaxation of the crystal, with a search for lower electronic states, in our DFT code (4 atoms): 71 s on 32 vCPUs (AMD EPYC).", "PBEsol phonons and their Hall coefficient, in our DFT code (4 atoms): 3,691 s on 32 vCPUs (AMD EPYC).", "RPBE relaxation of the crystal, with a search for lower electronic states, in our DFT code (4 atoms): 106 s on 32 vCPUs (AMD EPYC).", "RPBE phonons and their Hall coefficient, in our DFT code (4 atoms): 1,464 s on 32 vCPUs (AMD EPYC 9755).", "r²SCAN Fermi sheets at 295 K, for the sum over their triangles, in our DFT code (4 atoms): 34 s on 16 vCPUs (AMD EPYC).", "PBEsol Fermi sheets at 295 K, for the sum over their triangles, in our DFT code (4 atoms): 61 s on 16 vCPUs (Intel Xeon).", "LAK Fermi sheets at 295 K, for the sum over their triangles, in our DFT code (4 atoms): 50 s on 16 vCPUs (AMD EPYC).", "HSE06 Fermi sheets at 295 K, for the sum over their triangles, in our DFT code (4 atoms): 107 s on 16 vCPUs (AMD EPYC).", "r²SCAN Fermi sheets at 0 K, for the sum over their triangles, in our DFT code (4 atoms): 131 s on 16 vCPUs (Intel Xeon)."]}